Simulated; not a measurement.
{"series": "Bi adatoms on faces of Cu", "what_changes": "the face", "about": "These values are gathered from the members' own records, and the series may have further members that aren't given here. A pair of members is compared in the methods that have both. The methods disagree on it if two put it in opposite orders, each by more than any stated margin, and it's otherwise too close to tell if one is within that margin. Signs are counted likewise. A percentage is null where the mean size is within the margin. Agreement between methods doesn't show that they're right.", "quantities": [{"quantity": "barrier for hopping, in the easiest direction, in eV", "methods_and_checks": ["Plane-wave PAW in the DFT code. Sites and paths were searched on a learned potential that was corrected to each member's first method, and were converged in every semilocal one, while any hybrid's values are single points. A barrier for hopping is the highest saddle on the lowest route that was found from the adatom's lowest site to a copy of it, less that site's energy. On flat faces, mostly of metals, r²SCAN+rVV10's barriers have a median error of 26% against 87 measurements, which misses our mark of 20%."], "members": [{"member": "Cu(100)", "r²SCAN+rVV10": 0.552, "PBEsol": 0.555, "RPBE": 0.499}, {"member": "Cu(110)", "r²SCAN+rVV10": 0.285, "PBEsol": 0.284, "RPBE": 0.263}, {"member": "Cu(111)", "r²SCAN+rVV10": 0.031, "PBEsol": 0.033, "RPBE": 0.035}], "agreement": {"margin": 0.02, "all methods": {"on_each_member's_sign": {"agree": 3, "disagree": 0}, "on_each_pair's_order": {"agree": 3, "disagree": 0}}, "PBEsol against r²SCAN+rVV10": {"on_each_member's_sign": {"agree": 3, "disagree": 0}, "on_each_pair's_order": {"agree": 3, "disagree": 0}, "mean_difference": 0.00133, "mean_absolute_difference_as_percent_of_the_mean_size": 0.7, "mean_absolute_difference_in_changes_between_members_as_percent_of_their_mean_size": 0.8}, "RPBE against r²SCAN+rVV10": {"on_each_member's_sign": {"agree": 3, "disagree": 0}, "on_each_pair's_order": {"agree": 3, "disagree": 0}, "mean_difference": -0.0237, "mean_absolute_difference_as_percent_of_the_mean_size": 9.1, "mean_absolute_difference_in_changes_between_members_as_percent_of_their_mean_size": 10.9}}}, {"quantity": "adsorption energy, in eV", "methods_and_checks": ["Plane-wave PAW in the DFT code. Sites and paths were searched on a learned potential that was corrected to each member's first method, and were converged in every semilocal one, while any hybrid's values are single points. An adsorption energy is from the clean slab and the free atom, and is negative where the atom binds. Against 26 measured adsorption energies of metal atoms, nearly all on metals, r²SCAN+rVV10's median error is 26% (0.53 eV; always guessing the measured median gives 15%), and it binds too strongly in 21. That misses our mark of 10%."], "members": [{"member": "Cu(100)", "r²SCAN+rVV10": -3.382, "PBEsol": -3.662, "RPBE": -2.672}, {"member": "Cu(110)", "r²SCAN+rVV10": -3.782, "PBEsol": -4.073, "RPBE": -3.028}, {"member": "Cu(111)", "r²SCAN+rVV10": -2.99, "PBEsol": -3.263, "RPBE": -2.368}], "agreement": {"margin": 0.02, "all methods": {"on_each_member's_sign": {"agree": 3, "disagree": 0}, "on_each_pair's_order": {"agree": 3, "disagree": 0}}, "PBEsol against r²SCAN+rVV10": {"on_each_member's_sign": {"agree": 3, "disagree": 0}, "on_each_pair's_order": {"agree": 3, "disagree": 0}, "mean_difference": -0.281, "mean_absolute_difference_as_percent_of_the_mean_size": 8.3, "mean_absolute_difference_in_changes_between_members_as_percent_of_their_mean_size": 2.3}, "RPBE against r²SCAN+rVV10": {"on_each_member's_sign": {"agree": 3, "disagree": 0}, "on_each_pair's_order": {"agree": 3, "disagree": 0}, "mean_difference": 0.695, "mean_absolute_difference_as_percent_of_the_mean_size": 20.5, "mean_absolute_difference_in_changes_between_members_as_percent_of_their_mean_size": 16.7}}}]}